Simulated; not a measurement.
{"formula": "NaH2PO4·H2O", "space_group": "Pna2_1", "property": "relaxed structure and formation energy", "method": {"name": "r²SCAN", "program": "dft", "known_error": "On oxides and halides in our tests, it missed measured formation enthalpies by 0.07 eV per atom and volumes by 1% on average. Its competing phases and elements may have used any of our builds. Put on one zero, their energies agreed within 0.13 meV per atom in nine of ten, but about one magnetic run in fifty ended in another state."}, "notes": ["A learned potential took the relaxation's first steps, and DFT finished it. No distortion of lower symmetry was looked for, except any that an order of spins or orbitals brings, so the crystal may be unstable against one.", "The hull is built from a list of measured and predicted phases of these elements, in the same method. Most of those were relaxed by a learned potential and then loosely by DFT, which in a few left the potential's cell as it was.", "The formation energy leaves out zero-point energy, which matters with so much hydrogen.", "A label such as H1 counts that element's sites, in the structure's order.", "The formation energy is relative to bcc Na, H₂ molecules, black P (measured enthalpies usually start from red P or else from white P, which lies higher) and O₂ molecules.", "The gap in r²SCAN is typically 20 to 30% too narrow, by our tests."], "caution": "Some of these results are doubtful; see the notes after them.", "structure": {"cell": {"a": 7.567, "b": 7.823, "c": 7.344}, "sites": [["Na", "4a", 0.0015, 0.0154, 0], ["H", "4a", 0.0521, 0.3913, 0.0197], ["H", "4a", 0.1929, 0.7323, 0.7712], ["H", "4a", 0.2128, 0.6607, 0.1347], ["H", "4a", 0.2226, 0.4086, 0.2571], ["P", "4a", 0.1251, 0.3765, 0.7354], ["O", "4a", 0.0425, 0.5462, 0.1546], ["O", "4a", 0.076, 0.2984, 0.9281], ["O", "4a", 0.1657, 0.2119, 0.6195], ["O", "4a", 0.163, 0.8534, 0.7687], ["O", "4a", 0.2202, 0.9953, 0.2471]], "relaxed_in": "r²SCAN", "before_relaxation": {"source": "a calculated one from the Materials Project", "space_group": "Pna2_1", "cell": {"a": 7.646, "b": 7.877, "c": 7.557}, "sites": [["Na", "4a", 0.0041, 0.0145, 0], ["H", "4a", 0.0518, 0.3966, 0.0197], ["H", "4a", 0.1898, 0.7283, 0.772], ["H", "4a", 0.2156, 0.6608, 0.1422], ["H", "4a", 0.2234, 0.4051, 0.2555], ["P", "4a", 0.12, 0.3787, 0.738], ["O", "4a", 0.048, 0.5465, 0.1565], ["O", "4a", 0.0707, 0.3029, 0.9279], ["O", "4a", 0.1623, 0.2127, 0.6271], ["O", "4a", 0.1618, 0.8509, 0.7711], ["O", "4a", 0.227, 0.9996, 0.2481]]}}, "values": {"formation_energy_eV_per_atom": -1.682, "energy_above_hull_meV_per_atom": 1, "cohesive_energy_eV_per_atom": 4.23, "band_gap_eV": 5.96, "gap_is_direct": true, "least_direct_gap_eV": 5.96, "density_g_per_cm3": 2.11, "volume_Å3_per_atom": 9.88, "magnetic_order": "none", "dimensions_of_bonding": 3, "is_polar": true, "nearest_neighbours_Å": {"H–O": 0.97, "P–O": 1.5, "Na–O": 2.34}, "neighbours": {"Na": "6 O at 2.34 to 2.55 Å [NaO₆ octahedron, angles 76 to 105°]", "H1 and H3": "1 O at 1.01 Å, facing 1 O at 1.57 to 1.58 Å (O–H···O 169 to 172°)", "H2 and H4": "1 O at 0.97 Å, facing 1 O at 1.89 to 1.97 Å (O–H···O 158 to 171°)", "P": "4 O at 1.50 to 1.59 Å", "O1": "1 P at 1.52 Å", "O2 and O3": "1 H at 1.01 Å, 1 P at 1.57 to 1.59 Å and 1 Na at 2.34 to 2.35 Å", "O4": "2 H at 0.97 Å (103° apart) and 2 Na at 2.45 and 2.55 Å (Na–O–Na 95°)", "O5": "1 P at 1.50 Å and 2 Na at 2.46 and 2.50 Å"}, "shortest_distances_of_other_pairs_Å": {"Na–Na": 3.68}, "lowest_mixture_of_other_formulas": [{"formula": "NaH2PO4·2H2O", "space_group": "P2_12_12_1", "share_of_atoms": 0.636, "formation_energy_eV_per_atom": -1.546, "structure_is_from": "the Materials Project"}, {"formula": "NaH2PO4", "space_group": "P2_1/c", "share_of_atoms": 0.364, "formation_energy_eV_per_atom": -1.922, "structure_is_from": "the Materials Project"}], "energy_above_that_mixture_meV_per_atom": 1}, "measured": ["Measured: density 2.04 g/cm³ (orthorhombic).", "Measured: density 2.04 g/cm³ (293 to 298 K).", "Measured: formation enthalpy -438.1 kcal/mol for NaH2PO4(H2O) (298 K)."], "notes_on_the_results": {"notes": ["Through its 6 O, Na shares edges with 2 Na, and corners with 4 P. Through its 4 O, P shares corners with 4 Na.", "Learned potentials relaxed some other structures of this formula and put them higher, and DFT didn't calculate them, so one may still be lower. The nearest is in space group P-1, and is estimated to lie about 25 meV per atom higher.", "The relaxed crystal is itself among the listed phases, one from the Materials Project, and the Materials Project or the COD lists a sample in its space group.", "No moments survive from a start with parallel spins.", "The band gap is direct, at Γ. The valence bands are as high at a point near k = (0, 0.25, 0), to within 0.01 eV. Here k is in the reciprocal axes of the conventional cell."]}, "run_times": {"relaxation_and_ground_state": ["The learned potential PET-MAD, first guess at the structure, which DFT may not use (44 atoms): 25 s on 4 vCPUs (AMD EPYC).", "r²SCAN single point, 2 runs (44 atoms): 14 s (3×3×3 k-mesh, spin-polarised) and 17 s (96 k-points) on 16 vCPUs (AMD EPYC).", "r²SCAN relaxation (44 atoms, 3×3×3 k-mesh, 6 steps): 14 s on 16 vCPUs (AMD EPYC).", "r²SCAN single point with band energies, 2 runs (44 atoms, 3×3×3 k-mesh): 12 s (bands at 11 k-points) and 18 s (bands at 36 k-points) on 16 vCPUs (AMD EPYC).", "Together these used 22 vCPU-minutes."]}}